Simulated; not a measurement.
{"formula": "CdSe", "space_group": "P6_3mc", "property": "relaxed structure and ground state", "method": {"name": "revPBE", "program": "dft", "in_general": "The crystal is relaxed with density functional theory in a plane-wave PAW code, using revPBE, a GGA functional, with spin. DFT starts from a learned potential's guess (PET-MAD or PET-OMat) where that lies near the starting structure, and from the starting structure too where the guess goes far. A few collinear magnetic orders are tried wherever a moment survives, and the relaxation keeps the starting symmetry unless such an order lowers it. All this is at 0 K, for perfectly ordered crystals, without zero-point energy, spin–orbit coupling, a Hubbard U or long-range dispersion forces."}, "values": {"volume_Å3_per_atom": 30.68, "density_g_per_cm3": 5.18, "formation_energy_eV_per_atom": -0.627, "band_gap_eV": 0.61, "least_direct_gap_eV": 0.61, "magnetic_order": "none"}, "structure": {"cell": {"a": 4.429, "c": 7.226}, "sites": [["Cd", "2b", "1/3", "2/3", 0], ["Se", "2b", "1/3", "2/3", 0.3759]], "relaxed_in": "revPBE", "starting_structure": "a measured one from the Crystallography Open Database", "before_relaxation": {"space_group": "P6_3mc", "cell": {"a": 4.299, "c": 7.01}, "sites": [["Cd", "2b", "1/3", "2/3", 0], ["Se", "2b", "1/3", "2/3", 0.3768]]}}, "measured": ["Measured at an unlisted temperature: a = 4.299 Å and c = 7.010 Å (Freeman et al., Acta Crystallographica A, 1977; COD 9016056). The relaxed volume is 9.4% larger. In the measured cell, the relaxed fractional coordinates put every atom within 0.01 Å of its measured place."], "notes_on_the_results": {"notes": ["Relaxed CdSe: space group P6_3mc, 4 atoms in the primitive cell, 30.68 Å³ per atom, 5.18 g/cm³", "Neighbours: Cd has 4 Se (3 at 2.71 and 1 at 2.72 Å) [CdSe₄ tetrahedron]. Se has 4 Cd (3 at 2.71 and 1 at 2.72 Å).", "Formation energy: −0.627 eV per atom, from hcp Cd (space group P6_3/mmc) and trigonal Se (space group P3_121).", "Magnetism: no moments survive from a start with parallel spins.", "Band gap (revPBE): 0.61 eV, direct, at Γ."]}, "run_times": {"this_calculation": ["revPBE single point, 3 runs (4 atoms): from 3 s (405 k-points) to 7 s (108 k-points, spin-polarised) on 4 vCPUs (Intel Xeon), summing to 15 s.", "revPBE relaxation (4 atoms, 196 k-points, 5 steps): 12 s on 4 vCPUs (Intel Xeon).", "revPBE single point with band energies, 2 runs (4 atoms, 245 k-points): 2 s (bands at 3 k-points) and 7 s (bands at 95 k-points) on 4 vCPUs (Intel Xeon).", "Together these used 2.4 vCPU-minutes."]}}